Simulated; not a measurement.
{"formula": "Tl2AcPuO6", "space_group": "C2/m", "property": "magnetic ground state among collinear orders", "method": {"name": "r²SCAN+U (U = 1 eV on Pu)", "program": "dft", "known_error": "Our tests don't give its error for the magnetic order of a compound of Np or Pu, and it can choose the wrong order, or give one to a crystal that really has none."}, "notes": ["The moments are spins alone, and a site's is that within a sphere whose radius is about 0.4 of its atom's shortest bond.", "A label such as O1 counts that element's sites, in the structure's order.", "The values with spin–orbit coupling rest on a further run, with no atom moved and the spins started along c. All the others leave it out. A small change in an actinide's spin doesn't show that the coupling matters little.", "The moments on plutonium are the spins alone, without the orbital moment, which opposes the spin and is usually as large or larger. The real moments on plutonium, and their order, may be quite different, or they may vanish.", "With spin–orbit coupling a gap in r²SCAN+U is usually too narrow, so it needn't be nearer the real one than the gap without."], "caution": "Some of these results are doubtful; see the notes after them.", "structure": {"cell": {"a": 10.766, "b": 6.254, "c": 6.374, "beta": 124.75}, "sites": [["Tl", "4i", 0.2457, 0, 0.732], ["Ac", "2a", 0, 0, 0], ["Pu", "2d", 0, 0.5, 0.5], ["O", "4i", 0.2797, 0, 0.2268], ["O", "8j", 0.0339, 0.2717, 0.313]], "relaxed_in": "r²SCAN+U (U = 1 eV on Pu)", "starting_structure": "a calculated one from the Alexandria database"}, "values": {"magnetic_order": "antiferromagnetic", "kind_of_order_is_decided_in_this_method": true, "net_moment_μB_per_formula_unit": 0.0, "site_moments_μB": {"Pu": [1.27, -1.27], "O1": [0.08, -0.08], "O2": [0.08, -0.08]}, "with_spin_orbit": {"sizes_of_spin_moments_μB": {"Pu": 1.16}}, "without_it_on_the_same_k_points": {"sizes_of_spin_moments_μB": {"Pu": 1.27}}, "list_of_orders": [{"order": "the ground state's order (spins opposed in all of the Pu–Pu pairs at 6.22 Å, none at 6.25 Å, none at 6.35 Å and all at 6.38 Å)", "energy_meV_per_magnetic_atom": -3.5}, {"order": "spins opposed in none of the Pu–Pu pairs at 6.22 Å, none at 6.25 Å, all at 6.35 Å and all at 6.38 Å", "energy_meV_per_magnetic_atom": -3.4}, {"order": "spins opposed in half of the Pu–Pu pairs at 6.22 Å, all at 6.25 Å, half at 6.35 Å and none at 6.38 Å", "energy_meV_per_magnetic_atom": -2.5}, {"order": "spins opposed in half of the Pu–Pu pairs at 6.22 Å, none at 6.25 Å, half at 6.35 Å and all at 6.38 Å", "energy_meV_per_magnetic_atom": -2.4}, {"order": "parallel spins", "energy_meV_per_magnetic_atom": 0}]}, "ground_state": {"method": "r²SCAN+U", "program": "dft", "energy_above_hull_meV_per_atom": 160}, "notes_on_the_results": {"notes": ["By their coarse meshes of k-points, the list's energies can be several meV off.", "The crystal's relaxation began in space group P2_1/c with 20 atoms in the primitive cell, and ended within 0.03 Å of the higher symmetry of space group C2/m.", "Spins are opposed in all of the Pu–Pu pairs at 6.23 Å and in none at 6.25 Å. With its spins parallel, the net moment is 1.00 μB per formula unit, which counts the spin outside the spheres too.", "This is the lowest state found from nine collinear starts. The list's distances and energies, per Pu, are from rougher runs with fewer k-points, on the structure relaxed from parallel spins. With the two compared states relaxed and with the full k-points, this state lies 3.5 meV per Pu below parallel spins. The list leaves out further states, from −1.1 up.", "The electrons with a U may settle in several states, and this is the lowest that a search found in this cell."]}}